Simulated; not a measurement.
{"formula": "Ba4SeS3", "space_group": "Cmmm", "property": "point defect", "of": {"defect": "F on Se's site"}, "method": {"name": "DD-RSH-CAM supercell at one k-point, with the atoms held where r²SCAN+rVV10 left them after a search in PBEsol, and corrected for its size", "program": "VASP 6.6.1, with our DFT code for the band gap and the permittivities, and pydefect 0.10.1 for the correction", "known_error": "Seventeen donors' levels were 0.19 eV from measured ones on average, but the six deeper than 0.1 eV were 0.4 off and the worst 1.7."}, "notes": ["Charges from +1 to −1 were calculated, in a supercell of 48 atoms whose images lie 12.1 Å apart. There, at one mean-value k-point, away from Γ, VASP relaxed ten defect structures with PBEsol, and then, with r²SCAN+rVV10, the best at each charge that the defect held. A relaxation stops, often at its first step in the second functional, once it is predicted to gain under 4 meV more in the first or 8 meV in the second, and that gain is counted. One that runs out of steps may have up to 50 meV left. The size correction (after Kumagai and Oba) uses a static permittivity of 12.7.", "Only the nearest neighbours are listed, so longer bonds may be left out.", "A shallow level's depth isn't the hybrid's own, since the model takes its mass and permittivity from the study in r²SCAN.", "The remaining notes are on the crystal's structure and ground state.", "The gap in r²SCAN+rVV10 is typically 20 to 30% too narrow, by our tests."], "caution": "Some of these results are doubtful; see the notes after them.", "values": {"host_band_gap_eV": 3.71, "stable_charges": [1, 0], "further_charges_may_be_stable": true, "transition_levels": [{"charges": "+1/0", "above_valence_band_eV": 3.68, "below_conduction_band_eV": 0.04, "kind": "shallow donor"}]}, "structure": {"cell": {"a": 9.118, "b": 12.894, "c": 4.558}, "sites": [["Ba", "4g", 0.2446, 0, 0], ["Ba", "4j", 0, 0.2473, 0.5], ["Se", "2c", 0.5, 0, 0.5], ["S", "2d", 0, 0, 0.5], ["S", "4e", 0.25, 0.25, 0]], "relaxed_in": "r²SCAN+rVV10", "starting_structure": "a calculated one from the Alexandria database"}, "ground_state": {"method": "r²SCAN+rVV10", "program": "our DFT code", "energy_above_hull_meV_per_atom": 5, "magnetic_order": "none"}, "notes_on_the_results": {"notes": ["VASP then ran DD-RSH-CAM on two of the defect's structures and on the perfect cell, with the atoms held. Those are the states that were stable in r²SCAN or might become so, and the hybrid hasn't tested any other charge. The valence-band top is the perfect cell's highest level, moved by r²SCAN's step from its k-point to the true top, and the gap of 3.7 eV is DD-RSH-CAM's by our DFT code. DD-RSH-CAM's share of exact exchange falls from 100% at short range to 22% at long range, which is the inverse of the crystal's electronic permittivity, and is half way between at 0.4 Å.", "As the Fermi level rises through the gap, the defect's charge goes from +1 to 0. (+1/0) is shallow: no deeper state of its electron was found, and a hydrogen-like model with a calculated band mass of 0.41 free-electron masses binds it by roughly 0.035 eV. No negative state was found to be stable in the gap.", "Counting from the valence-band top, the study from r²SCAN+rVV10's energies, in HSE06's gap of 3.0 eV, has (+1/0) shallow, about 0.035 eV from the conduction-band bottom by a hydrogen-like model.", "At a charge of +1, it has 3 Ba at 2.72 to 2.75 Å, where Se had 6 Ba at 3.26 Å (of which 3 Ba are now 3.83 to 3.89 Å away), and lies 0.8 Å off the site.", "In DD-RSH-CAM some of the charge is in a band at a charge of 0, so that state is left out.", "At a charge of −1 the extra electrons spread widely from each of the search's usual starting structures that settled in PBEsol, whose conduction band lies too low. So three distorted starting structures were relaxed again at a k-point where that band lies 0.58 eV higher. None gave a settled structure with those electrons localised in the gap. A DX centre isn't ruled out.", "These further numbers aren't settled. A state at a charge of 0 isn't counted, since some of the charge is in a band. If it is counted, then by DD-RSH-CAM's own states, at +1 and 0, (+1/0) lies 0.24 eV below the conduction-band bottom. The energy of so spread an electron depends on the cell. At its one k-point, the perfect crystal's lowest empty level lies 0.23 eV above the conduction-band bottom, and the electron gains up to 0.34 eV by exchange with itself."]}, "run_times": {"this_property": ["Our DFT code, r²SCAN DFPT permittivity and Born charges with their ground state (8 atoms, 54 k-points, further k-points of its own for the field's response): 15 s on 16 vCPUs (AMD EPYC).", "Our DFT code, RPA@r²SCAN dielectric matrix at one q-point with its ground state (8 atoms, 2 k-points, 1,118 empty bands, 150 eV screening cutoff): 30 s on 16 vCPUs (Intel Xeon).", "Our DFT code, DD-RSH-CAM single point (8 atoms, 45 k-points): 60 s on 16 vCPUs (Intel Xeon).", "Our DFT code, DD-RSH-CAM's screened stand-in single point with band energies (8 atoms, 45 k-points, bands at 3 k-points): 95 s on 16 vCPUs (Intel Xeon).", "Our DFT code, r²SCAN single point, 2 runs (8 atoms): 7 s (32 k-points) and 11 s (128 k-points) on 4 vCPUs (AMD EPYC).", "Our DFT code, r²SCAN single point with band energies, 2 runs (8 atoms, 32 k-points): 9 s (bands at 15 k-points) and 15 s (bands at 63 k-points) on 4 vCPUs (AMD EPYC).", "Our DFT code, HSE06 single point with band energies (8 atoms, 45 k-points, bands at 3 k-points): 53 s on 16 vCPUs (Intel Xeon).", "Our DFT code, r²SCAN single point with band energies (8 atoms, 105 k-points, bands at 4 k-points): 14 s on 4 vCPUs (Intel Xeon).", "Our DFT code, r²SCAN DFPT Γ-point phonons, permittivity and Born charges with their ground state (8 atoms, 54 k-points, further k-points of its own for the field's response): 37 s on 16 vCPUs (Intel Xeon).", "pydefect, finite-size charge corrections, 9 runs: 2 to 3 s each on 4 vCPUs, summing to 19 s.", "Its runs, timed or not, include those on the perfect crystal, and the semilocal search for the defect's structures."]}}